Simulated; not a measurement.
{"formula": "Ba2VO4", "space_group": "P2_1/c", "property": "lattice thermal conductivity", "of": {"temperature_K": 600}, "method": {"name": "the phonons' Boltzmann equation with three-phonon, four-phonon and isotope scattering but none by spins, and wave-like tunnelling between branches, on forces from r²SCAN+U", "program": "The DFT code, phono3py 4.13 and FourPhonon 1.3, with our own scripts for the force constants", "known_error": "In our tests near 300 K, some in PBEsol, crystals that were too anharmonic for this method or had imaginary modes came out at 0.3 to 4 times the measured value."}, "notes": ["The crystal is taken as perfectly ordered, and any mixing of its elements on one kind of site, as in a solid solution, would usually lower the conductivity, and greatly if their masses differ widely.", "The forces are those of the ferromagnetic state that was calculated, at 0 K. Heat that the spins carry is left out, and so is their scattering of phonons. That scattering would lower the lattice's part, above all where the spins are disordered. In our test at 300 K, MnF₂, MnO and MnTe, and NiO and Fe₂O₃ with a U, came out at 0.7 to 1.4 times their measured conductivities, but Cr₂O₃ at 3.4 times.", "Wavevectors q are in the reciprocal axes of the conventional cell.", "The remaining notes are on the crystal's structure and ground state.", "r²SCAN+U can choose the wrong magnetic order, or give one to a crystal that really has none.", "A U can give moments to a compound with one d electron that really has none, as it does the metal SrVO₃, and VO₂, whose ions really pair."], "caution": "Some of these results are doubtful; see the notes after them.", "structure": {"cell": {"a": 6.129, "b": 7.689, "c": 11.644, "beta": 117.86}, "sites": [["Ba", "4e", 0.0265, 0.0043, 0.3029], ["Ba", "4e", 0.3155, 0.6565, 0.5751], ["V", "4e", 0.3401, 0.2193, 0.5816], ["O", "4e", 0.1421, 0.178, 0.1353], ["O", "4e", 0.2468, 0.174, 0.9268], ["O", "4e", 0.2904, 0.5078, 0.0824], ["O", "4e", 0.3358, 0.7406, 0.3314]], "relaxed_in": "r²SCAN+U (U = 1 eV on V)", "starting_structure": "a calculated one from the Materials Project"}, "values": {"conductivity_W_per_m_K": null}, "ground_state": {"method": "r²SCAN+U", "program": "dft", "energy_above_hull_meV_per_atom": 0, "magnetic_order": "ferromagnetic", "kind_of_order_is_decided_in_this_method": false}, "notes_on_the_results": {"notes": ["The conductivity isn't settled, since at 600 K the calculated widths of its phonons are on average 12.5% of their frequencies, and we trust this perturbation theory only up to 8%. The fitted force constants give no imaginary phonon.", "The solution itself came to 0.83 W/(m K), as a mean over directions. That and the figures below may be far off, and count as no values. In our tests, crystals that were too anharmonic mostly came out at 0.4 to 0.9 times their measured conductivities, but CuI at 4 times. The force constants were fitted to the forces in 70 randomly displaced supercells, with Born charges found by perturbation theory with PBEsol+U, on the crystal as relaxed in that.", "By direction, the solution came to 0.79 W/(m K) along a, 0.96 along b and 0.80 along c, and its principal values are 0.68, 0.84 and 0.96. The lowest lies 29° from the normal to b and c.", "The heat capacity is 2.26 MJ/(m³ K). In displacements as large as classical thermal motion's, the cubic forces are 27% of the harmonic ones. The strongest bonds set that figure, which says little of a loosely held atom. Over all the modes, most of which carry little heat, the phonons' widths are on average 12.5% of their frequencies. Four-phonon collisions make 22% of the scattering of those that carry the heat.", "Half of the heat is carried by phonons below 41 cm⁻¹, and nine tenths below 314, in a spectrum that reaches 780 and whose widest gap runs from 375 to 600. Half is carried by free paths of over 5.0 nm, in modes that hold 0.57% of the heat capacity. Half is carried by phonons that are faster than 2.1 km/s, and half by those that live longer than 1.9 ps. These medians follow whichever modes still carry the heat, so more scattering can raise them.", "By frequency, in steps of 100 cm⁻¹ from zero, the shares of the heat are 79, 7, 3, 4, 0, 0 and 3%, with 3% above 700. By branch, counted from the lowest at each wavevector, the first 6 carry 22, 23, 18, 3, 3 and 1%, and the other 78 together 30%.", "These are the 8 modes with the largest shares of the heat on this mesh of 245 wavevectors, each with its number of equivalent wavevectors, its frequency, speed and lifetime, and their joint share: branch 3 at q = (0, 1/7, 0), ×2, 31 cm⁻¹, 4.8 km/s, 4.9 ps, 3.7%; branch 3 at q = (0, 0, 1/5), ×2, 28 cm⁻¹, 4.2 km/s, 5.8 ps, 3.4%; branch 2 at q = (0, 1/7, 0), ×2, 16 cm⁻¹, 2.5 km/s, 15 ps, 3.1%; branch 3 at q = (0, 1/7, 1/5), ×4, 41 cm⁻¹, 4.2 km/s, 2.9 ps, 3.1%; branch 1 at q = (0, 1/7, 1/5), ×4, 21 cm⁻¹, 2.4 km/s, 7.9 ps, 2.8%; branch 2 at q = (0, 0, 1/5), ×2, 18 cm⁻¹, 2.7 km/s, 11 ps, 2.6%; branch 1 at q = (0, 1/7, 0), ×2, 14 cm⁻¹, 2.3 km/s, 14 ps, 2.5%; branch 1 at q = (0, 0, 1/5), ×2, 15 cm⁻¹, 2.3 km/s, 13 ps, 2.4%. The modes nearest Γ also stand for the longer waves that the mesh misses, so their shares, and those of the lowest frequencies, depend on the mesh. The four-phonon rates are sampled at random, so the lifetime and share of a mode that is scattered mostly that way can be far off.", "It would be 14% higher without four-phonon scattering, the same with one isotope of each element, and the same by relaxation times, which treat every collision as resisting the flow. Tunnelling between modes gives 58% of it, or 0.48 W/(m K), which is left out of the shares of the heat above. Tunnelling isn't calculated again for any figure in grains, with one isotope or without four-phonon scattering. Our own correction for the longest sound waves, which phono3py's mesh samples poorly, gives 6% of the conductivity. In grains of 100 nm, whose walls scatter every phonon, it is 0.79 W/(m K), or 95% as much.", "At 600 K its phonons are strongly damped. Heat then also shifts their frequencies, which is left out, and can change the value by a third or more.", "A separate calculation of its harmonic spectrum, by frozen waves, found no imaginary mode at its own wavevectors.", "The remaining notes are on the crystal's structure and ground state.", "The lowest calculated mixture of competing phases rests on the fitted energy of V, with which that metal's compounds are usually off by 0.1 eV for each of its atoms, and seldom by over 0.3. Alloys and other metal-rich compounds of V are left out in r²SCAN+U, and one of them might lower the mixture.", "The magnetic order is undecided, since the lowest states are too close to rank with confidence.", "The gap depends on the order: in r²SCAN+U and on the same k-points, another state, with opposed spins and no net moment, has a gap that is 0.11 eV wider."]}, "run_times": {"this_property": ["Drawing of randomly displaced supercells: 3 s on 4 vCPUs (AMD EPYC).", "r²SCAN+U single point, 74 runs (spin-polarised): from 57 s (112 atoms, 3 k-points) to 17 min (140 atoms, 9 k-points) on 16 vCPUs, summing to 3.8 h.", "PBEsol+U single point, 2 runs (28 atoms, 24 k-points, spin-polarised): 25 to 28 s each on 4 vCPUs (AMD EPYC).", "PBEsol+U single point (28 atoms, 90 k-points, spin-polarised): 20 s on 16 vCPUs (AMD EPYC).", "PBEsol+U search for the lowest filling of the orbitals (28 atoms, 6 k-points, spin-polarised, light settings): 3.3 min on 4 vCPUs (AMD EPYC).", "PBEsol+U relaxation (28 atoms, 24 k-points, spin-polarised, 7 steps): 27 s on 16 vCPUs (AMD EPYC).", "PBEsol+U single point with band energies, 3 runs (28 atoms, 90 k-points, spin-polarised): from 23 s (bands at 10 k-points) to 50 s (bands at 75 k-points) on 16 vCPUs, summing to 1.8 min.", "PBEsol+U DFPT permittivity and Born charges with their ground state (28 atoms, 48 k-points, 192-point k-mesh for the field's response in a reduced basis, spin-polarised): 9.9 min on 16 vCPUs (AMD EPYC).", "phono3py and FourPhonon, phonon Boltzmann transport with three-phonon scattering and randomly sampled four-phonon processes, after a fit of force constants to given forces (28 atoms, 245 three-phonon q-points): 10 min on 16 vCPUs (AMD EPYC).", "Together these used 66 vCPU-hours."]}}